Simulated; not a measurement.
{"formula": "La2EuH8", "space_group": "Immm", "property": "magnetic ordering temperature, exchange couplings and magnons", "method": {"name": "r²SCAN+U (U = 5.4 eV on Eu) linear response, with a classical Monte Carlo", "program": "The DFT code and UppASD 6.0.2"}, "notes": ["These values belong to the calculated collinear order, which may well not be the real one, and another order would have others.", "The spins are turned slightly, with all the electrons free to relax, and the energy is mapped on E = −Σ J e·e over pairs of unit vectors, so a positive J favours parallel spins.", "The model leaves out anisotropy, which can hold a collinear order against a small gain.", "The Curie–Weiss temperature is much rougher than an ordering temperature, and can have the wrong sign where couplings compete.", "A coupling's neighbours are the number of such pairs that an atom of its first site has, on average.", "The remaining notes are on the crystal's structure and ground state.", "r²SCAN can make the volume of a compound of divalent Eu 5% too small.", "r²SCAN can choose the wrong magnetic order in a metal."], "caution": "Some of these results are doubtful; see the notes after them.", "values": {"curie_temperature_K": null, "mean_field_temperature_K": null, "curie_weiss_temperature_K": 6.5, "model_keeps_the_order": false, "magnon_bandwidth_meV": null, "mean_spins_with_what_they_induce_μB": {"Eu": 7.0}, "chief_couplings": [{"pair": "Eu–Eu", "distance_Å": 3.99, "neighbours": 2, "J_meV": 0.8}, {"pair": "Eu–Eu", "distance_Å": 5.52, "neighbours": 2, "J_meV": -0.15}, {"pair": "Eu–Eu", "distance_Å": 6.86, "neighbours": 8, "J_meV": 0.04}]}, "structure": {"cell": {"a": 3.994, "b": 5.516, "c": 11.915}, "sites": [["La", "4i", 0, 0, 0.3236], ["Eu", "2a", 0, 0, 0], ["H", "4h", 0, 0.2251, 0.5], ["H", "4j", 0.5, 0, 0.1787], ["H", "8l", 0, 0.2689, 0.1544]], "relaxed_in": "r²SCAN", "starting_structure": "a guess, made by putting other elements into another crystal's structure, and relaxing or resizing it with learned potentials"}, "ground_state": {"method": "r²SCAN", "program": "dft", "energy_above_hull_meV_per_atom": 0, "magnetic_order": "ferromagnetic"}, "notes_on_the_results": {"notes": ["Europium's couplings are weak, so they can be sensitive to the PAW data, to the U, and to the orbitals on which that acts, which here are orthogonalised pseudo-atomic ones.", "In this calculation it is an insulator.", "All of one atom's couplings add up to: Eu +1.69 meV. The model fades them out between 7 and 14 Å, and each sum is of the faded ones, though the chief couplings are given whole.", "Cooled in UppASD, the model ends in a spiral with a period of about 14 Å, 0.12 meV per spin below this order. That gain is 12.5% of the cooled state's energy. In that state the Eu–Eu pairs at 5.52 Å that are parallel in this order have a mean cosine of −0.81, and the Eu–Eu pairs at 6.86 Å that are parallel in this order have a mean cosine of +0.31.", "In a classical Monte Carlo (UppASD) the cooled state orders at 3.0 K, against 7.5 K in mean field. Since that state isn't the collinear order that was calculated, neither of its temperatures is given as a value. Couplings from small turns may not hold so far from the calculated order, so they suggest only that turning some spins would lower it.", "The response is on a k-mesh of 144 points, with a smearing of 0.05 eV.", "The remaining notes are on the crystal's structure and ground state.", "r²SCAN puts europium's filled 4f states too high, which often closes a gap, and then makes its magnetic order unreliable. In that functional the crystal's electrons nearly fill whole bands, so the real one may well be a semiconductor."]}, "run_times": {"this_property": ["r²SCAN+U single point (11 atoms, 128 k-points, spin-polarised, light settings): 9 s on 4 vCPUs (Intel Xeon).", "r²SCAN+U single point with exchange couplings (11 atoms, 144 k-points, spin-polarised): 4.4 min on 4 vCPUs (Intel Xeon).", "UppASD, classical Heisenberg Monte Carlo temperature scan with the model's ground state (1 spin and 44 couplings per cell, supercells of some thousands of spins): 2.1 min on 2 vCPUs (AMD EPYC).", "Together these used 22 vCPU-minutes."]}}